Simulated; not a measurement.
{"formula": "Ca", "space_group": "Fm-3m", "property": "sound speeds, the Debye temperature, and rough estimates of the thermal conductivity", "method": {"name": "Christoffel's equation for sound, starting from the crystal as relaxed in PBE+D3", "program": "dft", "run_in": "PBE+D3", "by_quantity": ["Debye temperature, longitudinal speed of sound, transverse speed of sound: PBE+D3, from the elastic constants"], "in_general": "The elastic constants, from strained cells in the ground state's own method, give the speeds and the Debye temperature. Cahill's model gives the conductivity of a glass, and Slack's formula a rough one for the crystal, with no scattering calculated and the anharmonicity guessed from Poisson's ratio. In our test on 51 measured crystals, with r²SCAN's elastic constants, Slack's was typically off by a factor of 2.6, either way. The ground state's own program gives the stresses. Our own scripts fit the elastic constants to them, and apply the published formulas."}, "values": {"longitudinal_sound_speed_of_a_polycrystal_in_km/s": 4.13, "shear_sound_speed_of_a_polycrystal_in_km/s": 2.18, "Debye_mean_of_the_sound_speeds_in_km/s": 2.37, "highest_sound_speed_in_any_direction_in_km/s": 4.57, "lowest_sound_speed_in_any_direction_in_km/s": 1.52, "acoustic_impedance_of_a_polycrystal_in_MRayl": 6.8, "Debye_temperature_from_the_elastic_constants_in_K": 206, "least_lattice_thermal_conductivity_at_300_K_by_Cahill's_model_in_W/(m_K)": 0.39, "lattice_thermal_conductivity_at_300_K_by_Slack's_formula_in_W/(m_K)": null}, "structure": {"cell": {"a": 5.435}, "sites": [["Ca", "4a", 0, 0, 0]], "relaxed_in": "PBE+D3", "starting_structure": "a measured one from the Crystallography Open Database"}, "notes_on_the_results": {"notes": ["Sound, from the elastic constants by the DFT code's PBE+D3: in a polycrystal 4.13 km/s lengthwise and 2.18 in shear, from a bulk modulus of 17.8 GPa, a shear modulus of 7.8 GPa and a density of 1.66 g/cm³. Its acoustic impedance is 6.8 MRayl.", "The three waves' speeds in km/s are 3.72, 2.76 and 2.76 along a. Over all directions they range from 1.52 to 4.57.", "Debye temperature: 206 K, from a mean speed of 2.37 km/s, which is over the single crystal's directions and weights the slowest waves most.", "Cahill's model gives 0.39 W/(m K) at 300 K for the conductivity that its lattice would have as a glass, which is roughly the least that it could have.", "In PBE+D3 it is a metal, whose electrons carry and scatter heat, so Slack's estimate is left out."]}, "run_times": {"this_calculation": ["PBE+D3 relaxation in a fixed cell for the elastic constants, 2 runs (1 atom, 21×21×21 k-mesh, 1 step): 9 to 11 s each on 4 vCPUs (Intel Xeon)."]}}